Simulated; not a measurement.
{"film": "Ir", "face": "Ir(111)", "precursor": "Ir(hfac)(CO)2", "co_reactants": ["AlH3(N(CH3)3)"], "abbreviations": {"Hhfac": "hexafluoroacetylacetone (enol), C5H2O2F6", "hfac": "hexafluoroacetylacetonate, C5HO2F6"}, "about": "A calculated cycle of thermal atomic layer deposition (ALD), in growth on one face of the film itself, so it says nothing of nucleation on another material. Its values are calculated, and use a measurement only where they say so. The precursor and the process may never have been tried, and volatility wasn't calculated. * marks an adsorbed species, (g) a gas and (s) a solid. Formulas show which atoms are joined, and no multiple bonds.", "caveat": "In rev-vdW-DF2's tests of this slab with Cl, CO and an adatom, a finer k-mesh than the energies' moved an energy of adsorption by up to 0.02 eV (1.0%), a wider cell (where the site was the same) by 0.05 eV (2.3%), and more held layers by 0.06 eV (2.9%), where the percentages are of those energies' mean size.", "series": ["Thermal ALD on Ir(111) with AlH3(N(CH3)3), in which the metal's precursor changes", "Thermal ALD on Ir(111) from Ir(hfac)(CO)2, in which the co-reactant changes", "Thermal ALD from Ir(hfac)(CO)2 and AlH3(N(CH3)3), in which the film or its face changes"], "conditions": "Ir(hfac)(CO)2 at 10 Pa for 2 s, then AlH3(N(CH3)3) at 100 Pa for 10 s, each followed by 5 s in vacuum.", "method": {"slab": "The slab was cut from the crystal at rev-vdW-DF2's lattice (a = 3.859 Å), and is 11.1 Å thick, with its lowest 67% of atoms held.", "dft": "Plane-wave PAW DFT in our DFT code. Each adsorbed fragment and each step was calculated alone on a slab about 11 to 14 Å wide. Learned potentials proposed poses and paths, and rev-vdW-DF2 gave the structures and the adsorbates' harmonic vibrations. r²SCAN+rVV10, optB88-vdW and RPBE are single points on those. optB88-vdW is close kin to rev-vdW-DF2, so their agreement shows little. RPBE has no dispersion, and can leave a molecule unbound on those structures, which acts as a false barrier to its landing, so its kinetics means little for bulky precursors.", "network": "The steps were listed by rule: the loss of each ligand, the scissions of small fragments, chosen transfers of H and of ligands, and the ways to volatile products. A step outside that list may be faster. A metal complex or silane that any of our cycles doses is taken only in the pose in which it lands, even where a step makes it on the face. Some have a form that is lower by 0.2 to about 2 eV, so such a step can be far too slow. A larger ligand breaks down only by the one or two routes that a rough search with the learned potential PET-MAD found easiest, and takes H in one order. That choice matters: for one Ru precursor, adding other cycles' carbon fragments cut the growth 7 to 600 times, and the precursor's own deposition thousands of times. The co-reactant by itself runs on all this cycle's steps, which depend on the precursor's ligands, so its own deposit, and whether growth counts as self-limited, can differ greatly between cycles on one face.", "rates": "Harmonic transition-state theory, on the adsorbates' own modes less a saddle's lowest, with those under 50 cm⁻¹ raised to that, and ideal gases with their full entropy. There's no tunnelling, and equivalent paths count once. Diffusion and a molecule's landing in its adsorbed state are assumed to have no barrier. An atom joins or leaves a solid, with no barrier, as a bare adatom. On a flat face a lone one usually lies well above the solid, so the last ligand may leave more easily at a real step or island. A metal atom can also do so with one of the face's O, as at a kink, and in a further run with one halogen. Either can give etching, which may or may not be real. Where DFT's layers of a compound film's own elements, or of Al or Zn, gather into islands, atoms also pass straight between those and the solids, which can speed etching as well as growth, though a step's values are a lone adatom's. Other atoms first have to leave theirs.", "simulation": "Our own mean-field rate equations, with 15 sites a nm² and nothing fitted to measurements, ran from the clean face for up to 100 cycles. Residues can go on building up for thousands, so even a growth that isn't marked as still changing may later fall, or stop. By-products never return, one with a metal, Si or B but no C or H leaves no faster than its vapour pressure in that functional allows (where it isn't also a reactant, and the calculated solids and 100 Pa of O2 can make it up; RPBE's is often many powers of ten above the others', and can give false etching), and the face keeps its structure. In a cycle, residues stay on top and block the face, and a solid that their chemical potentials favour is only noted. The precursor was also run by itself, on the steps that all its cycles on this face share, and once more with its metal's carbides, nitrides, oxides and phosphides free to grow and one atomic layer of the film within reach. Any carbon of its own can also become graphite, with no barrier, in a third such run, and in no other. In those three its own O, and its N except on a nitride, are crowded as its other fragments are. No other solid has a surface of its own, so the model can miss the growth of an oxide that ends a real window. The cycles ended sooner only where they repeated exactly, or were very slow to integrate. Any others are marked as still changing if their deposit varied by over 5% plus 0.005 atoms a nm² in the last 30, unless they swing. A swing's mean can depend on the time steps. Bare foreign adatoms that are under 1e-20 a site name no solid, unless the face also holds islands of them, or bare carbon chains.", "crowding": "A fragment's binding weakens as in DFT's layers of it, or of one with the same two or more atoms other than H, and steeply beyond the densest, which a small cell can make too sharp for a large ligand. Any other, and NH3, is raised by the layer's spreading pressure times its van der Waals footprint, and if it's volatile by at most its binding. Any attraction in DFT's layers is left out, unless single atoms gather into islands. A gas with a calculated vapour pressure counts as volatile above 1e-4 Pa, a sharp switch that can itself start or stop the growth. Only this cycle's own layers lend their curves, so another cycle on this face may crowd the same fragment differently. A molecule that may lie on top of the layer takes almost no room, so one that evaporates slowly can pile up past a layer. A metal complex's saddle is raised as its reactants are, and any other by the mean of its two sides. There are no hydrogen bonds between unlike species, so NH3 and H2O are hindered too much. In 5678 of our rev-vdW-DF2 calculations of a fragment or a saddle in a layer of another, made after this rule was chosen, the mean rise was 0.52 eV, and 0.80 eV by this rule, whose mean error was 0.50 eV (77% of the rises' mean size). 40% of those layers were of O, CO, Cl or F, and 75% on pure metals. A full layer can jam, since a step's products need their whole size in it, which can give a false lack of growth. Growth can be very sensitive to those sizes: making one residue 7% smaller cut one cycle's a hundredfold, and giving fragments that differ only in H their own sizes, in place of one, moved some onsets by over 200 K, in several functionals alike. The model also assumes that H crowds only H, that bare metal atoms crowd only each other, that a co-reactant's own O, N, halogen, Si, B, Al or Zn species crowd only each other (but for O beside a halide or oxide precursor), and that all the rest crowd each other. In DFT's layers those groups do crowd each other. The assumption stands in for a real layer's defects and for reactions on top of it, so the groups' amounts can add up to more than a real face holds. One further run has a single group. Where a layer was calculated in two cells, and its lone fragment binds more strongly in the wider one than in the narrower, that gain is left out, as is any smaller repulsion. Once off its Al, the alane's amine is crowded with the precursor's residues, on its own layer's curve, but is raised by at most its binding."}, "checks_against_measurements": ["This model missed our pass mark against published processes (70% of each outcome right, and temperatures within 50 K, better than guessing their median and 75% in order). So did an earlier version, whose cases guided its changes. It ran at its own doses, on flat faces, and is fitted to no case, but wasn't built blind to any. Growth counted, self-limited or not, at any temperature that the paper tried, unless one foreign solid stayed favoured. The figures are rev-vdW-DF2's. Its new cases are too few for a pass. Of 6 processes that grew the metal, it grew it in 3, but all of those are just old cases with one more dose. In 6 that grew an oxide or a nitride, it grew no metal, but nothing else either. For 7 precursors, its temperatures of decomposition were a mean 219 K from the published ones (42% of the absolute temperature; +162 K with its sign), or 120 K (23%; +40 K) if their carbon can become graphite, against 85 K for guessing their median. Many of the published ones are only upper bounds, and one is disputed. On the old cases, which are no test of the changes, it grew the metal in 19 of the 24 that did (RPBE in 4, and rev-vdW-DF2 in 2 if every adsorbate crowds every other), and wrongly in 3 of the 11 that didn't. It was off by 78 K (16%; +58 K) in 18 lowest reported temperatures of growth, against 47 K for guessing, and by 267 K (50%; +255 K) in 8 of decomposition, or 126 K (24%; +37 K) with graphite, against 86 K. Temperatures outside 50 to 650 °C count as those ends, and without graphite 9 of the 15 precursors didn't decompose below 650 °C. Most of the processes that grew the metal burn the ligands of Ru, Rh or Ir, and none confirms the model's growth from a chloride, or of a silicide or an aluminide.", "Against the tabulated enthalpies of 26 whole reactions of 12 precursors (halides, carbonyls and RuO₄), for each molecule of precursor, the mean absolute error was 1.57 eV (47% of the mean size) in rev-vdW-DF2, 1.59 (47%) in r²SCAN+rVV10, 1.94 (57%) in optB88-vdW and 1.76 (52%) in RPBE. Every one was too far uphill in every method, so the methods' spread doesn't show this error. VASP repeated three of them in all but RPBE, and was a further 0.05 to 0.36 eV uphill (2% to 13% of the error). In rev-vdW-DF2, 93 differences between them of over 0.3 eV (5.1 on average) were 15% off, and 95% had the right sign. So rev-vdW-DF2 missed our pass mark (0.5 eV and 15%). For 3 that burn two precursors' ligands, the mean absolute error was 5.53 eV (8.9% of the mean size) in rev-vdW-DF2, 4.46 (7.1%) in r²SCAN+rVV10, 5.67 (9.1%) in optB88-vdW and 4.88 (7.8%) in RPBE. So rev-vdW-DF2 missed our pass mark (the same).", "Against 15 barriers of small molecules on Ru, Rh, Ir and NiAl, derived from measurements (three are those of functionals that match molecular beams, one of them RPBE), the mean absolute error was 0.41 eV (46% of the mean size) in rev-vdW-DF2, 0.50 (55%) in r²SCAN+rVV10, 0.35 (39%) in optB88-vdW and 0.16 (18%) in RPBE. On average rev-vdW-DF2 put the 7 from the gas 0.56 eV (77%) too low, the 5 splittings on the surface 0.29 eV (31%) too low and the 3 recombinations 0.28 eV (22%) too high. In rev-vdW-DF2, 29 differences between them of over 0.2 eV (0.87 on average) were 58% off, and 86% had the right sign. So rev-vdW-DF2 missed our pass mark (0.2 eV and 25%, with differences under 50% off and 85% right in sign). RPBE met it. Trends between faces are barely tested. No measured case had a halogen, a precursor or a large ligand, or was on Mo or a silicide.", "Against 9 binding energies of H, O and small molecules on Ru, Rh and Ir, derived from measurements, the mean absolute error was 0.33 eV (29% of the mean size) in rev-vdW-DF2, 0.49 (43%) in r²SCAN+rVV10, 0.33 (29%) in optB88-vdW and 0.29 (25%) in RPBE. In rev-vdW-DF2, all of them were too strong. RPBE's error is mostly that of NH₃ and two alkanes, which it binds too weakly or not at all. In rev-vdW-DF2, 7 differences between them of over 0.2 eV (0.61 on average) were 25% off, and 100% had the right sign. So rev-vdW-DF2 missed our pass mark (0.2 eV and 25%, with differences under 50% off and 85% right in sign). Trends between faces are barely tested. No measured case had a halogen, a precursor or a large ligand, or was on Mo or a compound."], "this_network": {"fragments": 103, "steps": {"with a saddle": 148, "with no saddle on their lowest proposed path": 1, "with an estimated top": 4, "dropped, since a fragment of theirs falls apart by itself": 3}, "layers": 20}, "how_steps_are_given": "Each functional's list is the reaction energy and the barrier (electronic, in eV), and log10 of the rate constant per second at 200, 300 and 400 °C. All are for the bare face, and count from reactants that lie apart, so crowding changes them. A rate is the constant times each reactant's coverage, and a landing's is for one site at its dose's pressure. The bonds and the prefactor are rev-vdW-DF2's, and the prefactor goes with the electronic barrier at 300 °C. The lists of fastest steps rank only scissions, chosen transfers and desorption, and not additions or most other reverse steps, which may be faster.", "cycle": {"simulation": "rev-vdW-DF2's at 275 °C", "outcome": "the cycles deposit an excess of the co-reactant's metal, off the film's composition, with solid IrAl favoured; the co-reactant by itself, from the clean face, goes on depositing its own metal", "its last cycle's balance for each Ir atom, to two figures, without traces but with side reactions, which an endless supply of gas can make huge": "Ir(hfac)(CO)2(g) + 3800 AlH3(N(CH3)3)(g) → 3800 Al(s) + Ir(s) + 0.052 AlH2(hfac)(g) + 1.9 CF3CHO(g) + 3800 N(CH3)3(g) + 0.45 C2H4(g) + 2 CO(g) + 5700 H2(g)", "route": "One closed route along that cycle's net flows, for one unit of Ir. Others run beside it, so its net reaction needn't be the balance.", "net": {"reaction": "Ir(hfac)(CO)2(g) + 3/4 AlH3(N(CH3)3)(g) → Ir(s) + 3/4 AlH2(hfac)(g) + 1/2 CF3CHO(g) + 3/4 N(CH3)3(g) + 1/8 C2H4(g) + 2 CO(g)", "electronic energy, and free energy at 200, 300 and 400 °C with each gas at 1 bar, in eV": {"rev-vdW-DF2": [0.63, -1.27, -1.64, -2.0], "r²SCAN+rVV10": [0.75, -1.16, -1.52, -1.89], "optB88-vdW": [0.69, -1.22, -1.58, -1.95], "RPBE": [0.54, -1.36, -1.73, -2.09]}, "agreement": "The functionals agree on the sign at 300 °C, where they differ by up to 0.21 eV, or 13% of its mean size.", "by_other_methods": {"about": "Enthalpy at 298 K, partly from measurement. The gases and the solid's free atoms are in each method, in Gaussians, with rev-vdW-DF2's vibrations. The atoms condense by their elements' measured enthalpies of sublimation (CRC Handbook, 2000), and a compound forms from its elements in rev-vdW-DF2. It has no spin–orbit coupling, whose lowering of a heavy atom would put deposition further downhill. No rate or simulation uses it. Against the tabulated enthalpies of 12 reductions of gaseous halides and oxides by H₂, the mean absolute error was 0.46 eV (20% of the mean size) in ωB97M-V, 0.55 (23%) in ωB97M(2) and 0.35 (15%) in CCSD(T). So ωB97M-V missed our pass mark (0.5 eV and 15%). On the 26 reactions by which the slabs' methods were checked, the mean absolute error was 0.72 eV (21% of the mean size) in ωB97M-V, 0.85 (25%) in ωB97M(2) and 0.32 (9.4%) in CCSD(T). On the 3 that burn ligands, the mean absolute error was 1.68 eV (2.7% of the mean size) in ωB97M-V, 1.68 (2.7%) in ωB97M(2) and 0.32 (2.1%) in CCSD(T) (on the 1 that gave a value). No scored case had Rh or Ir.", "enthalpy_at_25_°C_eV": {"CCSD(T)": 0.23, "ωB97M-V": -0.11, "ωB97M(2)": 0.7}}}, "doses": [{"dose": "Ir(hfac)(CO)2", "sum": "7/8 Al(s) + Ir(hfac)(CO)2(g) + 3/8 C* → Ir(s) + 3/4 Al(hfac)* + 1/8 AlH* + 1/2 CC(CF3)O* + 2 CO(g) + 1/8 CH*", "steps": [{"step": "Ir(hfac)(CO)2(g) → Ir(hfac)(CO)2*", "rev-vdW-DF2": [-2.85, 0.0, 3.6, 3.5, 3.5], "r²SCAN+rVV10": [-3.62, 0.0, 3.6, 3.5, 3.5], "optB88-vdW": [-2.84, 0.0, 3.6, 3.5, 3.5], "RPBE": [-0.07, 0.0, -2.3, -2.4, -2.4]}, {"step": "Ir(hfac)(CO)2* → Ir(hfac)(CO)* + CO*", "rev-vdW-DF2": [0.32, 9.6, 10.3, 10.7], "r²SCAN+rVV10": [-0.23, 0.28, 10.1, 10.6, 11.0], "optB88-vdW": [-0.2, 0.3, 9.8, 10.4, 10.8], "RPBE": [-0.38, 0.22, 10.6, 11.1, 11.4], "bonds_at_the_saddle": "Ir–C 2.92 Å", "log10_prefactor": 13.1}, {"step": "Ir(hfac)(CO)* → Ir(hfac)* + CO*", "rev-vdW-DF2": [-0.08, 0.44, 8.3, 9.2, 9.9], "r²SCAN+rVV10": [0.15, 0.65, 6.2, 7.4, 8.3], "optB88-vdW": [-0.07, 0.43, 8.5, 9.4, 10.0], "RPBE": [-1.31, 0.0, 13.0, 13.1, 13.1], "bonds_at_the_saddle": "Ir–C 2.72 Å", "log10_prefactor": 13.1}, {"step": "Ir(hfac)* → Ir* + hfac*", "times": "3/4", "note": "Its top is the highest of several saddles.", "rev-vdW-DF2": [0.46, 1.36, -1.1, 1.4, 3.2], "r²SCAN+rVV10": [1.25, 0.2, 2.4, 4.0], "optB88-vdW": [0.54, 1.27, -0.1, 2.3, 3.9], "RPBE": [1.91, 2.05, -8.4, -4.7, -2.2], "bonds_at_the_saddle": "Ir–O 2.25 Å", "log10_prefactor": 13.4}, {"step": "Ir(hfac)* → Ir(CF3C(O)CC(CF3)O)* + H*", "times": "1/4", "rev-vdW-DF2": [0.0, 1.24, 1.0, 2.9, 4.4], "r²SCAN+rVV10": [-0.38, 1.02, 3.4, 5.0, 6.1], "optB88-vdW": [0.13, 1.4, -0.7, 1.6, 3.2], "RPBE": [1.36, 2.58, -13.3, -8.8, -5.6], "bonds_at_the_saddle": "C–H 1.50 Å", "log10_prefactor": 13.9}, {"step": "Ir(CF3C(O)CC(CF3)O)* → Ir* + CF3C(O)CC(CF3)O*", "times": "1/4", "rev-vdW-DF2": [0.37, 1.01, 2.5, 4.5, 5.8], "r²SCAN+rVV10": [0.48, 1.1, 1.5, 3.6, 5.1], "optB88-vdW": [0.31, 0.95, 3.2, 5.0, 6.3], "RPBE": [0.12, 0.87, 4.0, 5.7, 6.8], "bonds_at_the_saddle": "Ir–O 2.61 Å", "log10_prefactor": 13.4}, {"step": "CF3C(O)CC(CF3)O* → CC(CF3)O* + CF3CO*", "times": "1/4", "rev-vdW-DF2": [-0.19, 0.61, 6.9, 7.9, 8.6], "r²SCAN+rVV10": [-0.28, 0.56, 7.4, 8.3, 9.0], "optB88-vdW": [-0.11, 0.7, 5.9, 7.1, 7.9], "RPBE": [-0.24, 0.77, 5.0, 6.4, 7.3], "bonds_at_the_saddle": "C–C 1.98 Å", "log10_prefactor": 13.2}, {"step": "CF3CO* + C* → CC(CF3)O*", "times": "1/4", "rev-vdW-DF2": [0.12, 0.76, 4.9, 6.3, 7.3], "r²SCAN+rVV10": [0.22, 0.85, 4.0, 5.5, 6.6], "optB88-vdW": [0.13, 0.78, 4.7, 6.1, 7.1], "RPBE": [0.18, 0.81, 4.3, 5.8, 6.9], "bonds_at_the_saddle": "C–C 2.04 Å", "log10_prefactor": 13.0}, {"step": "CO* → CO(g)", "times": "2", "rev-vdW-DF2": [2.18, 2.18, -6.5, -2.7, 0.0], "r²SCAN+rVV10": [2.43, 2.43, -9.2, -4.8, -1.8], "optB88-vdW": [2.13, 2.13, -6.0, -2.3, 0.4], "RPBE": [1.8, 1.8, -2.5, 0.7, 2.9], "log10_prefactor": 16.5}, {"step": "Al(s) → Al*", "times": "7/8", "reaction_energy_eV": {"rev-vdW-DF2": -1.25, "r²SCAN+rVV10": -1.29, "optB88-vdW": -1.3, "RPBE": -0.91}}, {"step": "Al* + hfac* → Al(hfac)*", "times": "3/4", "rev-vdW-DF2": [-1.29, 0.24, 10.3, 10.7, 11.0], "r²SCAN+rVV10": [-1.29, 0.37, 8.9, 9.6, 10.0], "optB88-vdW": [-1.4, 0.2, 10.7, 11.0, 11.3], "RPBE": [-1.58, 0.22, 10.4, 10.9, 11.1], "bonds_at_the_saddle": "Al–O 2.68 Å", "log10_prefactor": 12.8}, {"step": "Al* + H* → AlH*", "times": "1/8", "rev-vdW-DF2": [0.03, 11.6, 11.9, 12.0], "r²SCAN+rVV10": [0.06, 0.18, 11.5, 11.8, 12.0], "optB88-vdW": [-0.03, 0.19, 11.3, 11.6, 11.9], "RPBE": [-0.13, 11.6, 11.9, 12.0], "bonds_at_the_saddle": "Al–H 2.77 Å", "log10_prefactor": 13.3}, {"step": "C* + H* → CH*", "times": "1/8", "rev-vdW-DF2": [-0.47, 0.63, 6.5, 7.6, 8.4], "r²SCAN+rVV10": [-0.37, 0.68, 6.0, 7.2, 8.1], "optB88-vdW": [-0.5, 0.66, 6.2, 7.3, 8.2], "RPBE": [-0.54, 0.62, 6.6, 7.7, 8.5], "bonds_at_the_saddle": "C–H 1.53 Å", "log10_prefactor": 13.2}, {"step": "Ir* → Ir(s)", "reaction_energy_eV": {"rev-vdW-DF2": -1.83, "r²SCAN+rVV10": -1.93, "optB88-vdW": -1.73, "RPBE": -1.72}}]}, {"dose": "AlH3(N(CH3)3)", "sum": "3/4 Al(hfac)* + 3/4 AlH3(N(CH3)3)(g) + 1/8 AlH* + 1/2 CC(CF3)O* + 1/8 CH* → 7/8 Al(s) + 3/4 AlH2(hfac)(g) + 1/2 CF3CHO(g) + 3/4 N(CH3)3(g) + 1/8 C2H4(g) + 3/8 C*", "steps": [{"step": "AlH3(N(CH3)3)(g) → AlH3(N(CH3)3)*", "times": "3/4", "rev-vdW-DF2": [-4.49, 0.0, 4.9, 4.9, 4.9], "r²SCAN+rVV10": [-5.29, 0.0, 4.9, 4.9, 4.9], "optB88-vdW": [-4.27, 0.0, 4.9, 4.9, 4.9], "RPBE": [-3.33, 0.0, 4.9, 4.9, 4.9]}, {"step": "AlH3(N(CH3)3)* → AlH2(N(CH3)3)* + H*, with no saddle by assumption", "times": "3/4", "note": "Many starts of AlH3(N(CH3)3)* fell apart as they relaxed on the learned potential PET-MAD, so the simulation lets it split and rejoin with no saddle, beside any path that has one. DFT didn't test that.", "reaction_energy_eV": {"rev-vdW-DF2": -0.08, "r²SCAN+rVV10": -0.05, "optB88-vdW": -0.09, "RPBE": -0.1}}, {"step": "AlH2(N(CH3)3)* → AlH(N(CH3)3)* + H*", "times": "3/4", "rev-vdW-DF2": [-0.02, 0.13, 12.3, 12.5, 12.6], "r²SCAN+rVV10": [0.01, 11.9, 12.2, 12.4], "optB88-vdW": [-0.03, 0.15, 12.1, 12.3, 12.5], "RPBE": [-0.04, 0.13, 12.3, 12.5, 12.6], "bonds_at_the_saddle": "Al–H 2.83 Å", "log10_prefactor": 13.6}, {"step": "AlH(N(CH3)3)* → Al(N(CH3)3)* + H*", "times": "3/4", "rev-vdW-DF2": [0.0, 12.2, 12.4, 12.5], "r²SCAN+rVV10": [0.03, 11.9, 12.1, 12.3], "optB88-vdW": [0.0, 0.16, 11.9, 12.2, 12.4], "RPBE": [-0.01, 12.1, 12.3, 12.5], "bonds_at_the_saddle": "Al–H 2.83 Å", "log10_prefactor": 13.6}, {"step": "CC(CF3)O* → CF3CO* + C*", "times": "1/2", "rev-vdW-DF2": [-0.12, 0.64, 6.4, 7.6, 8.4], "r²SCAN+rVV10": [-0.22, 0.62, 6.6, 7.8, 8.6], "optB88-vdW": [-0.13, 0.65, 6.3, 7.5, 8.4], "RPBE": [-0.18, 0.63, 6.5, 7.7, 8.5], "bonds_at_the_saddle": "C–C 2.04 Å", "log10_prefactor": 13.3}, {"step": "Al(N(CH3)3)* → Al* + N(CH3)3*", "times": "3/4", "rev-vdW-DF2": [0.43, 1.33, -0.3, 2.1, 3.8], "r²SCAN+rVV10": [0.46, 1.53, -2.4, 0.4, 2.3], "optB88-vdW": [0.44, 1.3, 0.1, 2.4, 4.0], "RPBE": [1.08, 1.39, -0.9, 1.6, 3.3], "bonds_at_the_saddle": "Al–N 3.26 Å", "log10_prefactor": 13.8}, {"step": "N(CH3)3* → N(CH3)3(g)", "times": "3/4", "rev-vdW-DF2": [1.42, 1.42, 3.2, 5.6, 7.3], "r²SCAN+rVV10": [1.71, 1.71, 0.1, 3.0, 5.1], "optB88-vdW": [1.47, 1.47, 2.7, 5.2, 6.9], "RPBE": [0.16, 0.16, 13.0, 13.1, 13.1], "log10_prefactor": 18.1}, {"step": "AlH* → Al* + H*", "times": "1/8", "rev-vdW-DF2": [-0.03, 11.6, 11.9, 12.1], "r²SCAN+rVV10": [-0.06, 0.12, 11.8, 12.0, 12.2], "optB88-vdW": [0.03, 0.22, 10.8, 11.2, 11.4], "RPBE": [0.13, 0.3, 9.9, 10.5, 10.9], "bonds_at_the_saddle": "Al–H 2.77 Å", "log10_prefactor": 13.1}, {"step": "Al(hfac)* + H* → AlH(hfac)*", "times": "3/4", "note": "Its lowest proposed path had no saddle. Any further barrier is the height of a pose on that path over the lowest one.", "rev-vdW-DF2": [-0.06, 0.05, 12.9, 13.0, 13.1], "r²SCAN+rVV10": [-0.12, 0.04, 13.0, 13.1, 13.1], "optB88-vdW": [-0.06, 0.09, 12.5, 12.7, 12.8], "RPBE": [-0.1, 0.06, 12.9, 13.0, 13.1], "log10_prefactor": 13.5}, {"step": "AlH(hfac)* + H* → AlH2(hfac)*", "times": "3/4", "rev-vdW-DF2": [0.64, 0.75, 4.6, 5.8, 6.8], "r²SCAN+rVV10": [0.51, 0.67, 5.4, 6.5, 7.3], "optB88-vdW": [0.74, 0.86, 3.4, 4.9, 5.9], "RPBE": [0.98, 1.1, 0.8, 2.7, 4.1], "bonds_at_the_saddle": "Al–H 2.69 Å", "log10_prefactor": 12.4}, {"step": "AlH2(hfac)* → AlH2(hfac)(g)", "times": "3/4", "rev-vdW-DF2": [3.19, 3.19, -13.5, -7.6, -3.5], "r²SCAN+rVV10": [4.23, 4.23, -24.6, -16.7, -11.3], "optB88-vdW": [2.98, 2.98, -11.3, -5.7, -1.9], "RPBE": [0.7, 0.7, 13.0, 13.1, 13.1], "log10_prefactor": 20.4}, {"step": "CF3CO* + H* → CF3CHO*", "times": "1/2", "rev-vdW-DF2": [0.53, 0.71, 3.9, 5.3, 6.2], "r²SCAN+rVV10": [0.58, 0.8, 3.0, 4.5, 5.6], "optB88-vdW": [0.51, 0.72, 3.8, 5.2, 6.2], "RPBE": [0.7, 0.79, 3.2, 4.6, 5.7], "bonds_at_the_saddle": "C–H 1.20 Å", "log10_prefactor": 11.6}, {"step": "CF3CHO* → CF3CHO(g)", "times": "1/2", "rev-vdW-DF2": [1.14, 1.14, 7.0, 9.0, 10.3], "r²SCAN+rVV10": [1.5, 1.5, 3.2, 5.8, 7.6], "optB88-vdW": [1.15, 1.15, 6.9, 8.9, 10.2], "RPBE": [0.02, 0.02, 13.0, 13.1, 13.1], "log10_prefactor": 19.0}, {"step": "CH* + C* → CHC*", "times": "1/8", "rev-vdW-DF2": [0.72, 1.44, -2.3, 0.4, 2.3], "r²SCAN+rVV10": [0.79, 1.53, -3.2, -0.4, 1.6], "optB88-vdW": [0.68, 1.41, -2.0, 0.6, 2.5], "RPBE": [0.65, 1.41, -2.0, 0.7, 2.5], "bonds_at_the_saddle": "C–C 2.29 Å", "log10_prefactor": 13.0}, {"step": "CHC* + H* → CH2C*", "times": "1/8", "rev-vdW-DF2": [-0.66, 0.78, 5.0, 6.4, 7.3], "r²SCAN+rVV10": [-0.58, 0.89, 3.8, 5.4, 6.5], "optB88-vdW": [-0.72, 0.78, 4.9, 6.3, 7.3], "RPBE": [-0.75, 0.8, 4.7, 6.1, 7.1], "bonds_at_the_saddle": "C–H 1.60 Å", "log10_prefactor": 13.2}, {"step": "CH2C* + H* → CH2CH*", "times": "1/8", "rev-vdW-DF2": [0.45, 0.62, 6.2, 7.3, 8.1], "r²SCAN+rVV10": [0.6, 0.64, 5.5, 6.8, 7.7], "optB88-vdW": [0.39, 0.65, 6.0, 7.1, 8.0], "RPBE": [0.42, 0.62, 6.3, 7.4, 8.2], "bonds_at_the_saddle": "C–H 1.39 Å", "log10_prefactor": 12.8}, {"step": "CH2CH* + H* → C2H4*", "times": "1/8", "rev-vdW-DF2": [0.45, 8.0, 8.8, 9.4], "r²SCAN+rVV10": [0.25, 0.45, 8.0, 8.8, 9.4], "optB88-vdW": [0.08, 0.48, 7.6, 8.5, 9.2], "RPBE": [0.06, 0.45, 8.0, 8.8, 9.4], "bonds_at_the_saddle": "C–H 1.48 Å", "log10_prefactor": 12.7}, {"step": "C2H4* → C2H4(g)", "times": "1/8", "rev-vdW-DF2": [1.39, 1.39, 2.7, 5.1, 6.8], "r²SCAN+rVV10": [1.6, 1.6, 0.4, 3.2, 5.2], "optB88-vdW": [1.35, 1.35, 3.1, 5.5, 7.1], "RPBE": [0.61, 0.61, 11.0, 12.0, 12.7], "log10_prefactor": 17.3}, {"step": "Al* → Al(s)", "times": "7/8", "reaction_energy_eV": {"rev-vdW-DF2": 1.25, "r²SCAN+rVV10": 1.29, "optB88-vdW": 1.3, "RPBE": 0.91}}]}]}, "competing_reactions": {"fastest_steps_of_each_reactant_and_ligand": {"Ir(hfac)(CO)2*": [{"step": "Ir(hfac)(CO)2* → Ir(hfac)(CO)* + CO*", "values": "as above"}, {"step": "Ir(hfac)(CO)2* → Ir(CO)2* + hfac*", "note": "Its top is the highest of several saddles.", "rev-vdW-DF2": [0.85, 4.2, 5.8, 6.9], "r²SCAN+rVV10": [0.12, 0.81, 4.6, 6.1, 7.2], "optB88-vdW": [0.18, 0.87, 3.9, 5.6, 6.7], "RPBE": [-0.08, 0.88, 3.9, 5.5, 6.7], "bonds_at_the_saddle": "Ir–O 2.31 Å", "log10_prefactor": 13.3}, {"step": "Ir(hfac)(CO)2* → Ir(CF3C(O)CC(CF3)O)(CO)2* + H*", "rev-vdW-DF2": [-0.1, 1.06, 3.5, 5.3, 6.6], "r²SCAN+rVV10": [-0.16, 1.05, 3.7, 5.4, 6.7], "optB88-vdW": [0.01, 1.18, 2.2, 4.2, 5.6], "RPBE": [-0.15, 1.0, 4.1, 5.8, 7.0], "bonds_at_the_saddle": "C–H 1.47 Å", "log10_prefactor": 14.6}, {"step": "Ir(hfac)(CO)2* → Ir(hfac)(CO)2(g)", "rev-vdW-DF2": [2.85, 2.85, -10.7, -5.4, -1.8], "r²SCAN+rVV10": [3.62, 3.62, -18.9, -12.2, -7.5], "optB88-vdW": [2.84, 2.84, -10.7, -5.4, -1.7], "RPBE": [0.07, 0.07, 13.0, 13.1, 13.1], "log10_prefactor": 19.6}], "AlH3(N(CH3)3)*": [{"step": "AlH3(N(CH3)3)* → AlH2(N(CH3)3)* + H*, with no saddle by assumption", "values": "as above"}, {"step": "AlH3(N(CH3)3)* → AlH2(N(CH3)3)* + H*", "rev-vdW-DF2": [-0.08, 0.11, 12.3, 12.5, 12.6], "r²SCAN+rVV10": [-0.05, 12.0, 12.2, 12.4], "optB88-vdW": [-0.09, 0.13, 12.2, 12.4, 12.5], "RPBE": [-0.1, 0.12, 12.3, 12.5, 12.6], "bonds_at_the_saddle": "Al–H 2.64 Å", "log10_prefactor": 13.5}, {"step": "AlH3(N(CH3)3)* → AlH3* + N(CH3)3*", "note": "Its top isn't a converged saddle, but is held where a learned potential's was.", "rev-vdW-DF2": [0.21, 1.79, -3.8, -0.7, 1.5], "r²SCAN+rVV10": [0.28, 2.0, -6.0, -2.5, 0.0], "optB88-vdW": [0.15, 1.77, -3.6, -0.5, 1.7], "RPBE": [0.62, 1.56, -1.4, 1.4, 3.3], "log10_prefactor": 15.1}, {"step": "AlH3(N(CH3)3)* → AlH3(N(CH3)3)(g)", "rev-vdW-DF2": [4.49, 4.49, -29.5, -21.4, -15.7], "r²SCAN+rVV10": [5.29, 5.29, -38.0, -28.4, -21.7], "optB88-vdW": [4.27, 4.27, -27.2, -19.5, -14.1], "RPBE": [3.33, 3.33, -17.1, -11.2, -7.0], "log10_prefactor": 18.1}], "CO*": [{"step": "CO* → CO(g)", "values": "as above"}, {"step": "CO* → C* + O*", "rev-vdW-DF2": [1.25, 3.12, -20.5, -14.8, -10.8], "r²SCAN+rVV10": [1.18, 3.24, -21.8, -15.9, -11.8], "optB88-vdW": [1.36, 3.23, -21.7, -15.8, -11.7], "RPBE": [1.66, 3.49, -24.5, -18.1, -13.6], "bonds_at_the_saddle": "C–O 1.82 Å", "log10_prefactor": 12.6}], "hfac*": [{"step": "hfac* → CHC(CF3)O* + CF3CO*", "rev-vdW-DF2": [-0.39, 0.44, 8.8, 9.6, 10.2], "r²SCAN+rVV10": [-0.33, 0.55, 7.6, 8.6, 9.3], "optB88-vdW": [-0.39, 0.38, 9.4, 10.1, 10.6], "RPBE": [-1.02, 0.1, 12.4, 12.6, 12.7], "bonds_at_the_saddle": "C–C 2.14 Å", "log10_prefactor": 13.5}, {"step": "hfac* → CF3C(O)CC(CF3)O* + H*", "rev-vdW-DF2": [-0.09, 0.68, 7.6, 8.6, 9.4], "r²SCAN+rVV10": [-0.07, 0.7, 7.4, 8.5, 9.3], "optB88-vdW": [-0.1, 0.78, 6.6, 7.8, 8.6], "RPBE": [-0.44, 0.65, 7.9, 8.9, 9.6], "bonds_at_the_saddle": "C–H 1.54 Å", "log10_prefactor": 14.6}], "N(CH3)3*": [{"step": "N(CH3)3* → CH3N(CH2)CH3* + H*", "rev-vdW-DF2": [-0.29, 0.77, 5.8, 7.1, 7.9], "r²SCAN+rVV10": [-0.38, 0.73, 6.3, 7.4, 8.3], "optB88-vdW": [-0.23, 0.88, 4.7, 6.1, 7.1], "RPBE": [-0.16, 0.9, 4.5, 6.0, 7.0], "bonds_at_the_saddle": "C–H 1.43 Å", "log10_prefactor": 13.8}, {"step": "N(CH3)3* → N(CH3)3(g)", "values": "as above"}]}, "the_precursor_alone": {"about": "One dose and purge of the precursor on the clean face at 400 °C, in rev-vdW-DF2's simulation.", "gases_given_off_less_taken_up_per_nm2": {"CO(g)": 6.2, "Ir(hfac)(CO)2(g)": -3.1, "CF3CHO(g)": 2.1, "H2(g)": 0.48, "CO2(g)": 0.32, "HF(g)": 0.11, "O2(g)": 0.1}, "left_on_each_nm2": {"CF*": 4.5, "CF3C(O)CC(CF3)O*": 1.1, "O*": 0.77, "CC(CF3)O*": 0.41, "CF3CO*": 0.15}, "one_of_its_routes": "Ir(hfac)(CO)2(g) → Ir(s) + CF3C(O)CC(CF3)O* + 2 CO(g) + 1/2 H2(g)", "steps": [{"step": "Ir(hfac)(CO)2(g) → Ir(hfac)(CO)2*", "values": "as above"}, {"step": "Ir(hfac)(CO)2* → Ir(hfac)(CO)* + CO*", "values": "as above"}, {"step": "Ir(hfac)(CO)* → Ir(CO)* + hfac*", "note": "Its top is the highest of several saddles.", "rev-vdW-DF2": [0.27, 0.68, 5.7, 6.9, 7.8], "r²SCAN+rVV10": [0.24, 0.67, 5.9, 7.1, 7.9], "optB88-vdW": [0.35, 0.74, 5.1, 6.4, 7.4], "RPBE": [0.34, 0.74, 5.1, 6.4, 7.4], "bonds_at_the_saddle": "Ir–O 3.19 Å", "log10_prefactor": 13.0}, {"step": "hfac* → CF3C(O)CC(CF3)O* + H*", "values": "as above"}, {"step": "Ir(CO)* → Ir* + CO*", "rev-vdW-DF2": [0.11, 0.48, 7.4, 8.2, 8.8], "r²SCAN+rVV10": [0.08, 0.45, 7.6, 8.4, 9.0], "optB88-vdW": [0.12, 0.52, 6.9, 7.9, 8.5], "RPBE": [0.26, 0.73, 4.7, 6.0, 7.0], "bonds_at_the_saddle": "Ir–C 2.27 Å", "log10_prefactor": 12.4}, {"step": "CO* → CO(g)", "times": "2", "values": "as above"}, {"step": "2 H* → H2*", "times": "1/2", "rev-vdW-DF2": [0.96, 1.01, 4.0, 6.0, 7.3], "r²SCAN+rVV10": [1.18, 1.19, 2.2, 4.4, 6.0], "optB88-vdW": [0.88, 0.95, 4.7, 6.5, 7.8], "RPBE": [0.77, 0.93, 4.9, 6.7, 7.9], "bonds_at_the_saddle": "H–H 0.76 Å", "log10_prefactor": 14.9}, {"step": "H2* → H2(g)", "times": "1/2", "rev-vdW-DF2": [0.05, 0.05, 11.1, 11.0, 11.0], "r²SCAN+rVV10": [0.06, 0.06, 11.0, 10.9, 10.9], "optB88-vdW": [0.06, 0.06, 11.0, 10.9, 10.9], "RPBE": [-0.02, 0.0, 11.8, 11.6, 11.5], "log10_prefactor": 11.4}, {"step": "Ir* → Ir(s)", "values": "as above"}]}, "by_thermodynamics": {"about": "Each reactant's most favourable overall reaction by itself or with the film, whatever its rate, among the calculated solids and this network's gases, by rev-vdW-DF2's free energy at 300 °C.", "Ir(hfac)(CO)2": {"reaction": "Ir(hfac)(CO)2(g) → 5/6 IrF6(s) + 1/6 Ir(s) + 5 C(s) + 2 CO2(g) + HF(g)", "electronic energy, and free energy at 200, 300 and 400 °C with each gas at 1 bar, in eV": {"rev-vdW-DF2": [-0.59, -1.8, -2.03, -2.26], "r²SCAN+rVV10": [-0.62, -1.82, -2.05, -2.28], "optB88-vdW": [-0.9, -2.1, -2.33, -2.56], "RPBE": [0.02, -1.19, -1.42, -1.65]}, "agreement": "The functionals agree on the sign at 300 °C, where they differ by up to 0.91 eV, or 46% of its mean size."}, "AlH3(N(CH3)3)": {"reaction": "AlH3(N(CH3)3)(g) → AlN(s) + 3 CH4(g)", "electronic energy, and free energy at 200, 300 and 400 °C with each gas at 1 bar, in eV": {"rev-vdW-DF2": [-4.87, -5.97, -6.21, -6.44], "r²SCAN+rVV10": [-5.29, -6.39, -6.63, -6.86], "optB88-vdW": [-4.94, -6.04, -6.27, -6.5], "RPBE": [-4.98, -6.09, -6.32, -6.55]}, "agreement": "The functionals agree on the sign at 300 °C, where they differ by up to 0.42 eV, or 7% of its mean size."}}, "decomposition_in_the_gas": {"method": "Single points in Gaussian bases in our DFT code, on PBE0-D3(BJ) structures, for the single steps that a search with the learned potential OrbMol-v2 found likeliest. Saddles have transition-state theory's rates, and bonds that break without one a ceiling, from rejoining at every collision. The rates are for 10 Pa of the vapour in 100 Pa of N2, and are forward ones alone, so less is lost where the products rejoin. Surfaces, chains and routes of several steps aren't counted, and can be far faster. Against 5 measured rates of silanes' and aluminium alkyls' eliminations at high pressure, the rates were off by a mean factor of 18.1 in ωB97M-V, 19.8 in PBE0-D3(BJ) and 86.0 in r²SCAN-D4. As free-energy barriers, in ωB97M-V, 8 differences between them of over 0.2 eV (0.68 on average) were 29% off, and 100% had the right sign. So ωB97M-V missed our pass mark (tenfold, with differences under 50% off and 85% right in sign). No transition metal's rate was checked, nor the slowing at low pressure. These rates aren't in the simulation.", "Ir(hfac)(CO)2": {"fastest_at_400_°C": "Ir(hfac)(CO)2 → Ir(hfac)(CO) + CO", "log10 of a ceiling on the calculated channels' forward rate per second at 200, 300 and 400 °C": {"ωB97M-V": [-11.9, -6.6, -2.9], "PBE0-D3(BJ)": [-14.6, -9.0, -4.9], "r²SCAN-D4": [-12.3, -7.7, -4.5], "ωB97M(2)": [-13.8, -8.2, -4.3], "CCSD(T)": [-13.0, -7.5, -3.6]}}, "AlH3(N(CH3)3)": {"fastest_at_400_°C": "AlH3(N(CH3)3) → AlH3 + N(CH3)3", "log10 of a ceiling on the calculated channels' forward rate per second at 200, 300 and 400 °C": {"ωB97M-V": [2.3, 4.2, 5.3], "PBE0-D3(BJ)": [2.3, 4.2, 5.3], "r²SCAN-D4": [2.0, 4.1, 5.2], "ωB97M(2)": [2.2, 4.2, 5.3], "CCSD(T)": [2.1, 4.1, 5.3]}}}}, "simulated_growth": {"about": "Simulated every 25 °C. Growth is the metal's atoms a nm² in the last cycle, and counts from 0.15. It's unlimited, as in chemical vapour deposition, if it's over 30 or if a dose of the precursor by itself still deposits over a quarter as much after 200 to 1,900 s of it, on the shared steps, which lack any traps or routes that this cycle's add. That deposit may then still be changing, by tenfold or more. What one reactant deposits otherwise is named at about that share, and etching is a net loss of the metal. Such rates assume an endless supply of gas. Self-limited growth needn't be saturated, since the cycle may clear the residues that stop a reactant by itself. A window is where growth is self-limited, the metal's share of the deposit is within 9 at.% of the film's, the precursor doesn't go on depositing with its residues, and no foreign solid is named. One is named only if it's favoured at the end of every dose (in unlimited growth, of the precursor's), among the elements and the incomplete set of compounds, nearly all binary, that were calculated. The face also has to hold over one atom a nm² of each of its foreign elements, even if only in whole ligands, so a solid may be favoured within a window too. Of several, the one that gains most for each of its atoms is named, though another may be more stable. All four functionals put every checked deposition from a halide, a carbonyl or RuO4 too far uphill, by about half of its enthalpy's mean size, so a lack of growth, or etching, may be false even where they agree.", "doubt": "The precursor's carbon has no sink in the model's main runs, so any that stays shuts the face, and limits the growth by assumption. A lack of deposition by the precursor alone, or a window's upper end, is therefore no sign that it's stable. In the other limit, if its carbon can also become graphite with no barrier, which may be too easy, the precursor alone still stops up to 650 °C in rev-vdW-DF2. Other residues, or fragments that don't reach bare C, can still shut the face, so that is no sign of stability either.", "rev-vdW-DF2": {"outcomes": {"50 to 125 °C": "no growth of Ir, with solid Al2O3 favoured", "150 °C": "no growth of Ir, with solid Al2O3 favoured; the co-reactant by itself, from the clean face, goes on depositing its own metal", "175 to 250 °C": "the cycles deposit an excess of the co-reactant's metal, with solid IrAl favoured; the co-reactant by itself, from the clean face, goes on depositing its own metal", "275 to 650 °C": "the cycles deposit an excess of the co-reactant's metal, off the film's composition, with solid IrAl favoured; the co-reactant by itself, from the clean face, goes on depositing its own metal"}, "°C": [100, 150, 200, 250, 300, 350, 400], "Ir in a cycle": [0, 0.026, 0.0095, 0.56, 0.95, 1.2], "Al in a cycle": [0, 0.67, 19, 360, 4400, 34000, 200000], "Ir from the precursor alone, with no sink for its carbon": [0, 0.011, 0, 0, 0, 0, 0], "Ir from the precursor alone, if its residues can form solids, and its carbon graphite, with no barrier": [0, 0.013, 0, 0, 0, 0, 0], "atoms from AlH3(N(CH3)3) alone, in one dose after a long exposure of the clean face": [0, 0.65, 20, 370, 4400, 34000, 200000], "still_changing_in_the_last_cycle": "150 to 175 °C", "C left in broken ligands by its first dose": [6.0, 6.3, 6.9, 11, 12, 12, 11], "at_150_°C_where_the_cycles_give_no_growth": {"left_on_each_nm2": {"Al*": 16, "CH*": 5.1, "Al(N(CH3)3)*": 3.2, "CO*": 2.5}, "most_limiting_step": "None was confirmed. Making CO* → CO(g) ten times faster both ways raises the growth a few cycles later from 0.025 to 0.09, the most of 19 tried that pile up no residue, but that gain fades. Over the last 20 of 200 more cycles the mean growth is 0.003 with that haste, and 0.0061 without. No other step was followed so long."}}, "r²SCAN+rVV10": {"outcomes": {"50 to 75 °C": "no growth of Ir, with solid C favoured", "100 to 175 °C": "no growth of Ir, with solid Al2O3 favoured", "200 °C": "no growth of Ir, with solid AlF3 favoured; the co-reactant by itself, from the clean face, goes on depositing its own metal", "225 to 275 °C": "the cycles deposit an excess of the co-reactant's metal, with solid IrAl favoured; the co-reactant by itself, from the clean face, goes on depositing its own metal", "300 to 650 °C": "the cycles deposit an excess of the co-reactant's metal, off the film's composition, with solid IrAl favoured; the co-reactant by itself, from the clean face, goes on depositing its own metal"}, "°C": [100, 150, 200, 250, 300, 350, 400], "Ir in a cycle": [0, 0.0076, 0.022, 0.017, 0.2, 0.82, 2.8], "Al in a cycle": [0, 0, 0.3, 4.9, 79, 840, 6500], "Ir from the precursor alone, with no sink for its carbon": [0, 0, 0, 0, 0, 0, 0], "Ir from the precursor alone, if its residues can form solids, and its carbon graphite, with no barrier": [0, 0, 0.0057, 0, 0, 0, 0], "atoms from AlH3(N(CH3)3) alone, in one dose after a long exposure of the clean face": [0, 0, 0.21, 5.7, 79, 840, 6500], "still_changing_in_the_last_cycle": "175 to 225 °C", "earlier_cycles_that_did_grow_where_the_last_doesn't,_if_ten_or_more": {"200 °C": 25}, "C left in broken ligands by its first dose": [6.8, 6.3, 6.6, 8.8, 12, 12, 12], "at_200_°C_where_the_cycles_give_no_growth": {"left_on_each_nm2": {"Al*": 16, "CH*": 7.0, "Al(N(CH3)3)*": 3.4, "CC(CF3)O*": 0.86}, "most_limiting_step": "None was confirmed. Making CF3CO* + H* → CF3CHO* ten times faster both ways raises the growth a few cycles later from 0.019 to 0.061, the most of 14 tried that pile up no residue, but that gain fades. Over the last 20 of 200 more cycles the mean growth is 0.001 with that haste, and 0.0031 without. No other step was followed so long."}}, "optB88-vdW": {"outcomes": {"50 to 100 °C": "no growth of Ir, with solid Al2O3 favoured", "125 °C": "no growth of Ir, with solid Al2O3 favoured; the co-reactant by itself, from the clean face, goes on depositing its own metal", "150 °C": "the cycles deposit an excess of the co-reactant's metal, with solid Al2O3 favoured; the co-reactant by itself, from the clean face, goes on depositing its own metal", "175 to 225 °C": "the cycles deposit an excess of the co-reactant's metal, with solid IrAl favoured; the co-reactant by itself, from the clean face, goes on depositing its own metal", "250 to 650 °C": "the cycles deposit an excess of the co-reactant's metal, off the film's composition, with solid IrAl favoured; the co-reactant by itself, from the clean face, goes on depositing its own metal"}, "°C": [100, 150, 200, 250, 300, 350, 400], "Ir in a cycle": [0, 0.03, 0.019, 0.49, 2.3, 4.7, 4.9], "Al in a cycle": [0, 1.6, 41, 750, 8400, 62000, 350000], "Ir from the precursor alone, with no sink for its carbon": [0, 0.016, 0, 0, 0, 0, 0], "Ir from the precursor alone, if its residues can form solids, and its carbon graphite, with no barrier": [0, 0.018, 0, 0, 0, 0, 0], "atoms from AlH3(N(CH3)3) alone, in one dose after a long exposure of the clean face": [0, 1.6, 42, 750, 8400, 62000, 350000], "still_changing_in_the_last_cycle": "125 to 175 °C", "C left in broken ligands by its first dose": [6.4, 6.5, 7.6, 12, 13, 13, 12], "at_125_°C_where_the_cycles_give_no_growth": {"left_on_each_nm2": {"Al*": 15, "CO*": 5.5, "Al(N(CH3)3)*": 3.4, "CH*": 1.4}}}, "RPBE": {"outcomes": {"50 to 150 °C": "no growth of Ir, with solid IrAl favoured", "175 °C": "no growth of Ir, with solid IrAl favoured; the co-reactant by itself, from the clean face, goes on depositing its own metal", "200 to 650 °C": "the cycles deposit an excess of the co-reactant's metal, with solid IrAl favoured; the co-reactant by itself, from the clean face, goes on depositing its own metal"}, "°C": [100, 150, 200, 250, 300, 350, 400], "Ir in a cycle": [0, 0, 0, 0, 0, 0, 0], "Al in a cycle": [0, 0.12, 4.3, 98, 1300, 11000, 73000], "Ir from the precursor alone, with no sink for its carbon": [0, 0, 0, 0, 0, 0, 0], "Ir from the precursor alone, if its residues can form solids, and its carbon graphite, with no barrier": [0, 0, 0, 0, 0, 0, 0], "atoms from AlH3(N(CH3)3) alone, in one dose after a long exposure of the clean face": [0, 0.12, 4.3, 98, 1300, 11000, 73000], "still_changing_in_the_last_cycle": "150 °C", "C left in broken ligands by its first dose": [0, 0, 0, 0, 0, 0, 0], "at_175_°C_where_the_cycles_give_no_growth": {"left_on_each_nm2": {"Al*": 16, "Al(N(CH3)3)*": 3.4, "CO*": 0.065}}}, "rev-vdW-DF2, if every adsorbate crowds every other": {"50 to 75 °C": "no growth of Ir, with solid IrAl favoured", "100 °C": "no growth of Ir, with solid C favoured", "125 °C": "no growth of Ir, with solid AlF3 favoured", "150 to 200 °C": "no growth of Ir, with solid IrAl favoured", "225 to 250 °C": "no growth of Ir, with solid AlF3 favoured", "275 °C": "no growth of Ir, with solid C favoured", "300 °C": "no growth of Ir, with solid Al2O3 favoured", "325 to 350 °C": "no growth of Ir, with solid IrAl favoured", "375 to 500 °C": "no growth of Ir, with solid AlF3 favoured", "525 to 650 °C": "no growth of Ir, with solid IrAl favoured"}}, "one_simulated_cycle": {"about": "Cycle 100 of rev-vdW-DF2's simulation at 275 °C, on each nm². Only the largest amounts are given.", "doses": [{"dose": "Ir(hfac)(CO)2", "gases_given_off_less_taken_up": {"CO(g)": 0.7, "Ir(hfac)(CO)2(g)": -0.35, "C2H2(g)": 0.0073}, "left_after_its_purge": {"Al*": 16, "CH*": 4.7, "AlH*": 2.7, "Al(N(CH3)3)*": 1.9, "CHC*": 0.68, "CC(CF3)O*": 0.66}}, {"dose": "AlH3(N(CH3)3)", "gases_given_off_less_taken_up": {"H2(g)": 2000, "AlH3(N(CH3)3)(g)": -1300, "N(CH3)3(g)": 1300, "CF3CHO(g)": 0.66, "C2H4(g)": 0.16, "AlH2(hfac)(g)": 0.018}, "left_after_its_purge": {"Al*": 16, "CH*": 4.9, "AlH*": 2.5, "Al(N(CH3)3)*": 2.1, "C*": 1.3, "CHC*": 0.49}}]}, "simulated_window_up_to_400_°C": {"rev-vdW-DF2": "none", "r²SCAN+rVV10": "none", "optB88-vdW": "none", "RPBE": "none", "agreement": "No functional has one.", "rev-vdW-DF2, if every adsorbate crowds every other": "none"}}